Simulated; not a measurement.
{"formula": "Mo2SeS3", "space_group": "P3m1", "property": "lattice thermal conductivity", "of": {"temperature_K": 300}, "method": {"name": "the phonons' Boltzmann equation with three-phonon, four-phonon and isotope scattering, and wave-like tunnelling between branches, on forces from r²SCAN+rVV10", "program": "The DFT code, phono3py 4.13 and FourPhonon 1.3, with our own scripts for the force constants", "known_error": "In our test of r²SCAN+rVV10 near 300 K on 14 crystals of layers or chains, and none of molecules, it was typically a factor of 1.4 from the measured value, and mostly too high."}, "notes": ["Se and S are ordered here on sites with like surroundings, over which a real sample may mix them at random. The conductivity is the ordered model's. Scattering by disorder is left out, so the disordered alloy's may be several times lower, above all where it mixes unlike masses.", "The conductivity is a mean over directions, for the perfect lattice as it is at 0 K, whether or not that survives to this temperature.", "The force constants were fitted to the forces in 186 randomly displaced supercells, with Born charges found by perturbation theory with r²SCAN.", "Across weak bonds the value is the least sure: in three layered crystals, other random supercells moved it by 11 to 24%, and the ratio of the best direction to the worst by up to 37%.", "The strongest bonds set the cubic forces' share, which says little of a loosely held atom.", "The carriers' medians are weighted by the heat that each mode carries, and that of the free path needn't be the product of the other two. These medians follow whichever modes still carry the heat, so more scattering can raise them.", "The carriers' speed along a direction is only its part that way, and the figures that name no direction are of the mean.", "Branches are counted from the lowest at each wavevector.", "The phonons' mesh has 2,205 wavevectors, and a listed mode's share of the heat is that of all its equivalent wavevectors together. The modes nearest Γ also stand for the longer waves that the mesh misses, so their shares, and those of the lowest frequencies, depend on the mesh.", "The grains' walls are taken to scatter every phonon. The values by axis within one grain have the bulk crystal's tunnelling.", "An element's sites are numbered in the order in which the structure lists them.", "Wavevectors q are in the reciprocal axes of the conventional cell."], "caution": "The crystal's structure or ground state is in some doubt; see the notes after the results.", "values": {"conductivity_W_per_m_K": 55, "conductivity_by_axis_W_per_m_K": {"a": 82, "b": 82, "c": 1.8}, "isotopically_pure_conductivity_W_per_m_K": 64, "conductivity_in_100_nm_grains_W_per_m_K": 22, "conductivity_by_axis_within_one_100_nm_grain_W_per_m_K": {"a": 33, "b": 33, "c": 0.52}, "frequency_below_which_heat_is_carried_in_100_nm_grains_cm-1": {"50%": 113, "90%": 174}, "percent_of_heat_by_the_lowest_three_branches_in_100_nm_grains": 48, "lattice_thermal_diffusivity_mm2_per_s": 29, "isochoric_heat_capacity_MJ_per_m3_K": 1.9, "heat_carriers": {"median_free_path_nm": 150, "median_speed_km_per_s": 3.4, "median_lifetime_ps": 34, "percent_of_heat_capacity_that_carries_half_the_heat": 4.2}, "heat_carriers_along_the_best_direction": {"median_speed_km_per_s": 3.0, "median_lifetime_ps": 34, "percent_of_heat_capacity_that_carries_half_the_heat": 2.7}, "heat_carriers_along_the_worst_direction": {"median_speed_km_per_s": 1.6, "median_lifetime_ps": 96, "percent_of_heat_capacity_that_carries_half_the_heat": 0.06}, "frequency_below_which_heat_is_carried_cm-1": {"50%": 96, "90%": 157}, "percent_of_heat_by_frequency_cm-1": {"0 to 40": 14, "40 to 60": 8, "60 to 80": 17, "80 to 100": 15, "100 to 120": 15, "120 to 140": 13, "140 to 160": 9, "160 to 180": 5, "over 180": 5}, "percent_of_heat_by_branch": {"1": 15, "2": 14, "3": 18, "4": 19, "5": 15, "6": 16, "7 to 18": 3}, "modes_that_carry_the_most_heat": [{"branch": 3, "at": "q = (1/21, 0, 0)", "equivalent_wavevectors": 6, "frequency_cm-1": 36, "speed_km_per_s": 6.1, "lifetime_ps": 150, "percent_of_heat": 2.3}, {"branch": 4, "at": "q = (0, 1/21, 1/5)", "equivalent_wavevectors": 6, "frequency_cm-1": 38, "speed_km_per_s": 5.8, "lifetime_ps": 140, "percent_of_heat": 1.6}, {"branch": 4, "at": "q = (1/21, 0, 1/5)", "equivalent_wavevectors": 6, "frequency_cm-1": 37, "speed_km_per_s": 5.8, "lifetime_ps": 130, "percent_of_heat": 1.5}, {"branch": 5, "at": "q = (1/21, 1/21, 1/5)", "equivalent_wavevectors": 12, "frequency_cm-1": 62, "speed_km_per_s": 5.5, "lifetime_ps": 70, "percent_of_heat": 1.2}, {"branch": 2, "at": "q = (1/21, 0, 0)", "equivalent_wavevectors": 6, "frequency_cm-1": 22, "speed_km_per_s": 3.8, "lifetime_ps": 180, "percent_of_heat": 1.1}, {"branch": 6, "at": "q = (1/21, 1/21, 2/5)", "equivalent_wavevectors": 12, "frequency_cm-1": 69, "speed_km_per_s": 5.9, "lifetime_ps": 53, "percent_of_heat": 0.9}, {"branch": 5, "at": "q = (1/21, 1/21, 2/5)", "equivalent_wavevectors": 12, "frequency_cm-1": 62, "speed_km_per_s": 5.3, "lifetime_ps": 62, "percent_of_heat": 0.9}, {"branch": 6, "at": "q = (1/21, 1/21, 1/5)", "equivalent_wavevectors": 12, "frequency_cm-1": 70, "speed_km_per_s": 5.8, "lifetime_ps": 47, "percent_of_heat": 0.8}], "heat_capacity_weighted_anharmonic_linewidth_percent_of_frequency": 0.22, "cubic_forces_at_classical_thermal_displacements_percent_of_harmonic": 12, "four_phonon_percent_of_heat_carrying_phonons_scattering": 2, "tunnelling_percent_of_conductivity": 0}, "structure": {"cell": {"a": 3.205, "c": 12.595}, "sites": [["Mo", "1a", 0, 0, 0], ["Mo", "1b", "1/3", "2/3", 0.4899], ["Se", "1a", 0, 0, 0.6252], ["S", "1a", 0, 0, 0.3682], ["S", "1b", "1/3", "2/3", 0.1228], ["S", "1b", "1/3", "2/3", 0.8773]], "relaxed_in": "r²SCAN+rVV10", "starting_structure": "a calculated one from the Materials Project"}, "ground_state": {"method": "r²SCAN+rVV10", "program": "dft", "energy_above_hull_meV_per_atom": 7, "magnetic_order": "none"}, "notes_on_the_results": {"notes": ["The conductivity would be 3% higher without four-phonon scattering, and 21% lower in the relaxation-time approximation.", "Our own correction for the longest sound waves, which phono3py's mesh samples poorly, gives 4% of the conductivity.", "By the fitted force constants, the lowest optical mode at Γ is 29 cm⁻¹, moving the atoms mostly perpendicular to c, with 54% of its kinetic energy on Mo (34% on Mo1 and 20% on Mo2), 29% on S (11% on S2 and 11% on S3) and 17% on Se; and the lowest mode of the waves that double the cell, at A, is 19 cm⁻¹, moving the atoms mostly perpendicular to c, with 47% of its kinetic energy on Mo (45% on Mo2), 37% on Se and 16% on S (15% on S1). Under 40 cm⁻¹ the fit can be off by tens of cm⁻¹, and can hide a weak instability.", "A separate calculation of its harmonic spectrum, by frozen waves, found no imaginary mode at its own wavevectors.", "The remaining notes are on the crystal's structure and ground state.", "An estimate puts this formula's other structure higher. It rests on a stored DFT result in the DFT code's r²SCAN, shifted by a fit to the scale of the DFT code's r²SCAN+rVV10. Only the shift depends on a structure that a learned potential relaxed.", "At its size, the gap in r²SCAN+rVV10 is typically 20 to 40% too narrow, by our tests, and can be under half the real one."]}, "run_times": {"this_property": ["Drawing of randomly displaced supercells: 2 s on 4 vCPUs (AMD EPYC).", "r²SCAN+rVV10 single point, 132 runs: from 6 s (24 atoms, 18 k-points) to 18 s (30 atoms, 12 k-points) on 16 vCPUs, summing to 21 min.", "r²SCAN+rVV10 single point, 58 runs: from 10 s (18 atoms, 20 k-points) to 19 s (24 atoms, 15 k-points) on 4 vCPUs (AMD EPYC), summing to 13 min.", "r²SCAN DFPT permittivity and Born charges with their ground state (6 atoms, 225 k-points, further k-points of its own for the field's response): 22 s on 4 vCPUs (AMD EPYC 9R45).", "phono3py and FourPhonon, phonon Boltzmann transport with three-phonon scattering and randomly sampled four-phonon processes, after a fit of force constants to given forces (6 atoms, 2,205 three-phonon q-points): 3.6 min on 16 vCPUs (AMD EPYC).", "Together these used 7.5 vCPU-hours."]}}